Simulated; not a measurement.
{"formula": "Sr3CoNb2O9", "space_group": "C2/m", "property": "Bader charges", "method": {"name": "r²SCAN+U (U = 2.3 eV on Co), with Bader's analysis of the density", "program": "our DFT code", "known_error": "In our tests on over 100 crystals, our DFT code's and VASP's mean charges of an element differed by 0.01 e in the median, and by about 0.3 e at most, in perchlorates, where our DFT code's match a calculation with all the electrons."}, "notes": ["Sites are numbered by element in the order of the structure's list, and are given only where an element's atoms differ by 0.05 e or more.", "A Bader charge is not an oxidation state: in a salt it's usually smaller, and in an alloy it also counts how the atoms share the space.", "Our own script averages the atoms' charges, and gives any maximum of the density on a bond between two like atoms of a non-metal or metalloid to those atoms.", "The remaining notes are on the crystal's structure and ground state.", "In our tests on oxides, the gap in r²SCAN with a U missed measured ones by 0.5 eV on average, and was about as often too wide as too narrow.", "r²SCAN+U can choose the wrong magnetic order, or give one to a crystal that really has none.", "With a U, an order of the d orbitals can distort a crystal far more than it really does."], "values": {"mean_charges_e": {"Sr": 1.65, "Co": 1.45, "Nb": 2.82, "O": -1.34}, "charges_of_unlike_sites_e": {"O1": -1.38, "O2": -1.38, "O3": -1.32, "O4": -1.32}, "mean_basin_volumes_Å3": {"Sr": 16.4, "Co": 8.4, "Nb": 8.7, "O": 13.2}}, "structure": {"cell": {"a": 9.822, "b": 5.665, "c": 6.966, "beta": 90.09}, "sites": [["Sr", "2a", 0, 0, 0], ["Sr", "4i", 0.3358, 0, 0.3347], ["Co", "2c", 0, 0, 0.5], ["Nb", "4i", 0.3326, 0, 0.8207], ["O", "2b", 0, 0.5, 0], ["O", "4e", 0.25, 0.25, 0], ["O", "4i", 0.1679, 0, 0.6758], ["O", "8j", 0.0854, 0.2553, 0.328]], "relaxed_in": "r²SCAN+U (U = 2.3 eV on Co)", "starting_structure": "a calculated one from the Alexandria database"}, "ground_state": {"method": "r²SCAN+U", "program": "our DFT code", "energy_above_hull_meV_per_atom": 0, "magnetic_order": "antiferromagnetic"}, "notes_on_the_results": {"notes": ["The remaining notes are on the crystal's structure and ground state.", "The crystal's structure is within 0.1 Å of space group P-3m1.", "The crystal's relaxation began in space group P-3m1 with 15 atoms in the primitive cell, and didn't keep that symmetry."]}, "run_times": {"this_property": ["Our DFT code, r²SCAN+U single point with Bader charges (30 atoms, 120 k-points, spin-polarised): 96 s on 16 vCPUs (AMD EPYC)."]}}